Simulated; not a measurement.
{"formula": "MnAu2Br6", "space_group": "C2/c", "property": "Mössbauer parameters", "of": {"nucleus": "197Au"}, "method": {"name": "r²SCAN+rVV10", "program": "dft", "known_error": "Those of linear gold(I) were 11 to 38% too small, and those of square-planar gold(III) up to 1.9 mm/s off, most of all where the measured one is near zero. These runs use the DFT code's usual PAW data, as the ground state did."}, "notes": ["The hyperfine field rests on the calculated magnetic order, leaves out its orbital and dipolar parts, which can be as large, and isn't given as a value. It has hardly been tested at this nucleus, and may be several times off.", "Spin–orbit coupling is left out, which can move the gradients at and beside Au. In our tests it moved some heavy elements' by next to nothing, and Bi's in Bi₂Se₃ by over half.", "The gradients are those of the magnetic state, whose order, uneven filling of the orbitals or slight distortion can give a site a gradient or an asymmetry that the structure's symmetry forbids.", "The remaining notes are on the crystal's structure and ground state.", "r²SCAN+U+rVV10 can choose the wrong magnetic order, or give one to a crystal that really has none."], "caution": "The crystal's structure or ground state is in some doubt; see the notes after the results.", "structure": {"cell": {"a": 10.894, "b": 13.291, "c": 7.111, "beta": 100.37}, "sites": [["Mn", "4e", 0, 0.0912, 0.25], ["Au", "8f", 0.1244, 0.4902, 0.2857], ["Br", "8f", 0.1367, 0.0589, 0.6645], ["Br", "8f", 0.133, 0.2146, 0.1259], ["Br", "8f", 0.1086, 0.373, 0.5488]], "relaxed_in": "r²SCAN+U+rVV10 (U = 1.7 eV on Mn)", "starting_structure": "a calculated one from the Alexandria database"}, "values": {"sites": {"Au": {"isomer_shift_mm_per_s": null, "quadrupole_splitting_mm_per_s": 2.0, "Vzz_1e21_V_per_m2": 17.6, "asymmetry": 0.67, "Vzz_axis": "at 85° to its shortest bond (to Br)", "contact_hyperfine_field_T": null}}}, "ground_state": {"method": "r²SCAN+U+rVV10", "program": "dft", "energy_above_hull_meV_per_atom": 132, "magnetic_order": "ferromagnetic", "kind_of_order_is_decided_in_this_method": false}, "notes_on_the_results": {"notes": ["The parameters are for atoms at rest. Velocities are for the γ ray of 77.3 keV. They are calculated without the U, on the structure and in the magnetic order that r²SCAN+U+rVV10 gave. The splitting has the sign of eQVzz, for the ground level's tabulated quadrupole moment Q of +547 mb (Stone, IAEA, INDC(NDS)-0833, 2021).", "At Au the isomer shift comes out as −0.55 mm/s.", "At Au the calculation gives a contact hyperfine field of +31.4 T, counted as positive along the crystal's net spin moment.", "By Löwdin's projections in the DFT code, Au's d orbitals hold 9.58 electrons, and dxy + dx²−y² − (dxz + dyz)/2 − dz² is −0.28, with z along the axis of Vzz. These counts move charge from anions to cations, so they compare only between sites with like neighbours, and to about 0.03 electron. A positive imbalance makes Vzz more positive, but uneven p orbitals, which aren't counted, often outweigh it.", "The isomer shift is against a source in Pt, from the density at the nucleus by a straight line that is fitted to the measured shifts of 12 sites. It misses those by nearly a fifth of their range, so the shift isn't given as a value.", "The remaining notes are on the crystal's structure and ground state.", "The crystal's relaxation moved far from the starting structure.", "The magnetic order is undecided, since the lowest states are too close to rank with confidence.", "The electrons with a U may settle in several states, and this is the lowest that a search found in this cell.", "The crystal comes out as a metal with its U, which suits insulators: a U favours moments, and an order of charges or orbitals that would open a gap can be missed."]}, "run_times": {"this_property": ["r²SCAN+rVV10 single point with electric field gradients (18 atoms, 384 k-points, spin-polarised): 2.1 min on 16 vCPUs (Intel Xeon).", "r²SCAN+rVV10 single point with electric field gradients on a coarser k-mesh as a check (18 atoms, 200 k-points, spin-polarised): 74 s on 16 vCPUs (Intel Xeon).", "r²SCAN+rVV10 single point, 3 runs (18 atoms, spin-polarised): from 43 s (24 k-points) to 3.1 min (200 k-points) on 16 vCPUs (Intel Xeon), summing to 6.7 min.", "Together these used 2.7 vCPU-hours."]}}